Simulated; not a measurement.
{"formula": "Sn3W(PO4)6", "space_group": "R3", "property": "lattice thermal conductivity", "of": {"temperature_K": 300}, "method": {"name": "the phonons' Boltzmann equation with three-phonon, four-phonon and isotope scattering, and wave-like tunnelling between branches, on forces from r²SCAN", "program": "The DFT code, and phono3py 4.13, with our own scripts for the force constants, the four-phonon rates and the isotopes' scattering", "known_error": "In our test of r²SCAN near 300 K on 44 crystals that are bonded in three dimensions, it lay typically 13% above single crystals' measured values and 50% above polycrystals', and one in ten was off by a factor of 2. Our first tests had four-phonon rates from the quartic constants alone. With this record's method, on r²SCAN's or r²SCAN+rVV10's forces from the DFT code, 68 crystals' conductivities near 300 K lay a median of 12% above their measured values, and missed them by a factor of 1.3 on average. Most of those have no molecular ion."}, "notes": ["The crystal is taken as perfectly ordered, and any mixing of its elements on one kind of site, as in a solid solution, would usually lower the conductivity, and greatly if their masses differ widely.", "The conductivity is a mean over directions, for the perfect lattice as it is at 0 K, whether or not that survives to this temperature.", "The force constants were fitted to the forces in 92 randomly displaced supercells, with Born charges found by perturbation theory with r²SCAN.", "The strongest bonds set the cubic forces' share, which says little of a loosely held atom.", "The carriers' medians are weighted by the heat that each mode carries, and that of the free path needn't be the product of the other two. These medians follow whichever modes still carry the heat, so more scattering can raise them.", "Branches are counted from the lowest at each wavevector.", "The phonons' mesh has 225 wavevectors, and a listed mode's share of the heat is that of all its equivalent wavevectors together. The modes nearest Γ also stand for the longer waves that the mesh misses, so their shares, and those of the lowest frequencies, depend on the mesh.", "Tunnelling between branches is in the conductivity, and is left out of the shares of the heat and of the medians.", "An element's sites are numbered in the order in which the structure lists them.", "Wavevectors q are in the reciprocal axes of the conventional cell.", "The values leave out spin–orbit coupling.", "The remaining notes are on the crystal's structure and ground state.", "In a wide-gap oxide of Ti, V, Nb, Ta, Mo or W, the gap in r²SCAN is typically 0 to 15% below the measured edge of absorption, by our tests.", "With spin–orbit coupling a gap in r²SCAN is usually too narrow, so it needn't be nearer the real one than the gap without."], "caution": "The crystal's structure or ground state is in some doubt; see the notes after the results.", "structure": {"cell": {"a": 8.501, "c": 22.453}, "sites": [["Sn", "3a", 0, 0, 0], ["Sn", "3a", 0, 0, 0.2137], ["Sn", "3a", 0, 0, 0.5053], ["W", "3a", 0, 0, 0.7154], ["P", "9b", -0.0002, 0.2867, 0.6071], ["P", "9b", -0.0037, 0.7163, 0.109], ["O", "9b", -0.0048, 0.8177, 0.7645], ["O", "9b", 0.0059, 0.8085, 0.0507], ["O", "9b", 0.0722, 0.2209, 0.5569], ["O", "9b", 0.0875, 0.2263, 0.2647], ["O", "9b", 0.1878, 0.7441, 0.8271], ["O", "9b", 0.1775, 0.729, 0.1206], ["O", "9b", 0.128, 0.4875, 0.6158], ["O", "9b", 0.1526, 0.4826, 0.3321]], "relaxed_in": "r²SCAN", "starting_structure": "a calculated one from the Materials Project"}, "values": {"conductivity_W_per_m_K": 1.4, "conductivity_by_axis_W_per_m_K": {"a": 1.5, "b": 1.5, "c": 1.2}, "isotopically_pure_conductivity_W_per_m_K": 1.4, "conductivity_in_100_nm_grains_W_per_m_K": 1.2, "conductivity_by_axis_within_one_100_nm_grain_W_per_m_K": {"a": 1.3, "b": 1.3, "c": 1.1}, "frequency_below_which_heat_is_carried_in_100_nm_grains_cm-1": {"50%": 65, "90%": 226}, "percent_of_heat_by_the_lowest_three_branches_in_100_nm_grains": 51, "lattice_thermal_diffusivity_mm2_per_s": 0.73, "isochoric_heat_capacity_MJ_per_m3_K": 1.93, "heat_carriers": {"median_free_path_nm": null, "median_speed_km_per_s": 2.4, "median_lifetime_ps": null, "percent_of_heat_capacity_that_carries_half_the_heat": null}, "frequency_below_which_heat_is_carried_cm-1": {"50%": 50, "90%": 187}, "percent_of_heat_by_frequency_cm-1": {"0 to 50": 48, "50 to 100": 22, "100 to 150": 15, "150 to 200": 5, "200 to 250": 3, "250 to 300": 1, "300 to 350": 2, "over 350": 4}, "percent_of_heat_by_branch": {"1": 12, "2": 32, "3": 14, "4": 3, "5": 3, "6": 3, "7 to 102": 32}, "modes_that_carry_the_most_heat": [{"branch": 2, "at": "q = (1/5, 0, 0)", "equivalent_wavevectors": 6, "frequency_cm-1": 33, "speed_km_per_s": 3.6, "lifetime_ps": null, "percent_of_heat": null}, {"branch": 3, "at": "q = (1/5, 0, 0)", "equivalent_wavevectors": 6, "frequency_cm-1": 48, "speed_km_per_s": 4.8, "lifetime_ps": null, "percent_of_heat": null}, {"branch": 2, "at": "q = (0, 1/5, 1/3)", "equivalent_wavevectors": 6, "frequency_cm-1": 33, "speed_km_per_s": 2.9, "lifetime_ps": null, "percent_of_heat": null}, {"branch": 2, "at": "q = (1/5, 0, 1/3)", "equivalent_wavevectors": 6, "frequency_cm-1": 38, "speed_km_per_s": 3.4, "lifetime_ps": null, "percent_of_heat": null}, {"branch": 3, "at": "q = (0, 0, 1/3)", "equivalent_wavevectors": 2, "frequency_cm-1": 22, "speed_km_per_s": 4.2, "lifetime_ps": null, "percent_of_heat": null}, {"branch": 1, "at": "q = (0, 1/5, 1/3)", "equivalent_wavevectors": 6, "frequency_cm-1": 28, "speed_km_per_s": 2.7, "lifetime_ps": null, "percent_of_heat": null}, {"branch": 3, "at": "q = (1/5, 0, 1/3)", "equivalent_wavevectors": 6, "frequency_cm-1": 51, "speed_km_per_s": 3.8, "lifetime_ps": null, "percent_of_heat": null}, {"branch": 1, "at": "q = (1/5, 0, 0)", "equivalent_wavevectors": 6, "frequency_cm-1": 28, "speed_km_per_s": 2.8, "lifetime_ps": null, "percent_of_heat": null}], "heat_capacity_weighted_anharmonic_linewidth_percent_of_frequency": 2.5, "cubic_forces_at_classical_thermal_displacements_percent_of_harmonic": 13, "four_phonon_percent_of_heat_carrying_phonons_scattering": 14, "tunnelling_percent_of_conductivity": 34}, "ground_state": {"method": "r²SCAN", "program": "dft", "energy_above_hull_meV_per_atom": 5, "magnetic_order": "none"}, "notes_on_the_results": {"notes": ["The isotopes' scattering is by Tamura's formula, with each atom's density of modes from our own sum over 9,803 wavevectors, in place of phono3py's widths.", "The four-phonon rates are our own sum of the golden rule. Beside the quartic constants, their amplitude has the cubic ones in second order, which cancel much of the quartic term where stiff bonds swing.", "Resonances, which the three-phonon rates already count, are subtracted from the four-phonon ones, and a rate that then falls below zero is set to zero.", "The mean conductivity may not be converged, since in the relaxation-time approximation it changes by 14% between a coarser mesh of phonons and this one.", "The conductivity along c may not be converged, since the mesh of phonons has no more wavevectors along c than the coarser one that checks it.", "In a piezoelectric crystal single modes' lifetimes are sensitive to the dynamical quadrupoles, which are left out. So the listed modes have no lifetimes or shares of the heat, and only the speed is given for the carriers.", "The conductivity would be 12% higher without four-phonon scattering, and unchanged in the relaxation-time approximation.", "Our own correction for the longest sound waves, which phono3py's mesh samples poorly, gives 11% of the conductivity.", "The grains' walls are taken to scatter every phonon. The conductivity in grains includes 0.48 W/(m K) of tunnelling, which was calculated again with the walls' scattering added to the modes' widths. The values by axis within one grain include tunnelling.", "Tunnelling isn't calculated again for the mean values without four-phonon scattering and with one isotope of each element, but is held at 0.48 W/(m K).", "By the fitted force constants, the lowest optical mode at Γ is 62 cm⁻¹, with 85% of its kinetic energy on O (24% on O5 and 17% on O2); and the lowest mode of the waves that double the cell, at q = (1/2, 0, 1/2), is 45 cm⁻¹, with 58% of its kinetic energy on O (14% on O2), 23% on Sn (12% on Sn3) and 13% on P. A mode can be low because its atoms are heavy, so these shares needn't show which atom is held most loosely.", "A separate calculation of its harmonic spectrum, by frozen waves, found no imaginary mode at its own wavevectors.", "The remaining notes are on the crystal's structure and ground state.", "The crystal's relaxation moved far from the starting structure."]}, "run_times": {"this_property": ["Drawing of randomly displaced supercells: 6 s on 4 vCPUs (AMD EPYC).", "r²SCAN single point, 96 runs: from 4 s (102 atoms, 2 k-points) to 86 s (136 atoms, 2×2×2 k-mesh) on 16 vCPUs, summing to 27 min.", "r²SCAN DFPT permittivity and Born charges with their ground state (34 atoms, 25 k-points, further k-points of its own for the field's response): 13 s on 16 vCPUs (AMD EPYC).", "phono3py and our own script, phonon Boltzmann transport with three-phonon scattering and randomly sampled four-phonon processes, after a fit of force constants to given forces (34 atoms, 225 three-phonon q-points): 21 min on 16 vCPUs (AMD EPYC).", "Together these used 13 vCPU-hours."]}}